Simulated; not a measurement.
{"material": "amorphous Al₀.₇Ta₀.₃O₁.₅₄N₀.₁₇ on 4H-SiC", "family": "amorphous insulators on GaN and silicon carbide", "design": {"channel": "4H-SiC", "host": "Al", "guest": "Ta", "share": 0.3, "nitrogen": 0.1}, "what": "band alignment of amorphous Al₀.₇Ta₀.₃O₁.₅₄N₀.₁₇ on 4H-SiC(0001)", "method": "The line-up is the mean of 10 stacks in r²SCAN, and the insulator's edges are the median of 6 vibrating cells in dielectric-dependent PBE0. All were quenched with the learned potential PET-MAD. The channel's edges are HSE06's, with spin–orbit coupling. The code is our DFT code, but for the channel's lattice and spin–orbit shift and the permittivity, which are VASP's. The interfaces are abrupt, with no interlayer. A stack has a gap if r²SCAN gives it over 0.3 eV at its one k-point. The others are averaged in, and the barriers are unsound if they are the majority. VASP is version 6.6.1, in our patched build r9 for the channel, and our patched build r10 for the permittivity. Stacks and cells of the glass are tested by their structures, with limits of our own, and those that fail are left out of the means. A stack fails if no chain of bonds leads through its insulator, if it holds a molecule of N₂, or if it partly crystallised. A cell of the glass fails for either of the last two reasons, and also counts as partly crystallised if neighbouring cations' bond-order vectors q₆ overlap by over 0.5 on average. One with a bond between two anions is also run in r²SCAN on 2×2×2 k-points, and fails unless it has a gap of at least 0.5 eV there. Any that fail several tests are counted under only one. The method's own check against measurements was made without these tests. In 4 of the 6 cells of the glass that count, the conduction edge passes over a different number of empty levels in the snapshot than at rest, so its shift with the vibrations is partly a change of level. PET-MAD gives forces in two ways, as the gradient of its energy and by a quicker direct prediction, which needn't agree with it. The glass alone was quenched with the gradient. The stacks, and the glasses in the method's own check against measurements, were quenched with the direct forces. On average, the middles of the stacks' films are 90% as dense as the glass. The optical permittivity is from r²SCAN in VASP.", "check_against_measurements": {"summary": "Barriers for holes were compared with 18 photoemission values from three groups, mostly of simple oxides on GaN. A change of insulator within one group's values was 0.63 eV off, against 1.03 eV for predicting no change, but among the metal oxides alone it was hardly better than predicting no change. Barriers for electrons failed the same check (1.6 eV off, no better than no change), and oxynitrides, the interface's own dipole and the other properties are unchecked.", "properties": {"barrier for holes": {"bar": "missed, with an error in a change of 0.63 eV, where 0.5 was allowed and predicting no change gives 1.03", "least_change_taken_as_resolved": "0.65 eV"}}, "failed": {"barrier for electrons": "an error in a change of 1.63 eV, against a bar of 0.50 and 1.60 for predicting no change"}}, "known_limit": "Against 12 measured cases on GaN and SiC, ten of this method's conduction edges were within about 0.8 eV, as often high as low. MgO's was about 3 eV too low, and that of an oxide of Al and Ti 1.5 eV too high. So a change in the barrier for electrons between insulators was no better than predicting none.", "caveats": ["By our own rule, a cell is partly crystallised if its cations' strongest Bragg peak is over half a perfect crystal's. Glassy ones have 0.15 to 0.4 of it, and some lie between.", "The hybrid's gaps of these glasses can miss those of real films by about 2 eV either way. Silica's is 9.9 eV against a measured 8.9 (Afanas'ev and Stesmans, 2000), and MgO's barriers on GaN are 2.3 eV for holes and 0.1 for electrons, against a measured 1.2 and 2.8 (Supardan and colleagues, 2019)."], "against_photoemission": "This very pair wasn't compared. In the check's Al₂O₃ on 4H-SiC, the insulator's conduction edge over the channel's valence edge is 0.82 eV below one group's measured value, and the barrier for holes is 0.71 eV above one group's measured value. Nitrogen moves the valence edge, and this design may miss by another amount.", "percent_of_stacks_with_a_gap": 100.0, "channel_gap_ev": 3.137, "values": {"electron_barrier_ev": 0.73, "hole_barrier_ev": 2.305, "insulator_gap_ev": 6.172, "density_g_cm3": 4.768, "optical_permittivity": 3.264}, "standard_errors_of_sampling": {"electron_barrier_ev": 0.145, "hole_barrier_ev": 0.144, "insulator_gap_ev": 0.144, "density_g_cm3": 0.091, "optical_permittivity": 0.054}, "tests_of_the_structures": {"stacks": {"calculated": 10, "passed": 10}, "cells_of_the_glass": {"calculated": 6, "passed": 6}}, "definitions": "The barrier for holes is the channel's valence edge less the insulator's, and that for electrons is the insulator's conduction edge less the channel's. By our own rule, the glass's valence edge passes over one filled level for every 20 anions, which in oxides usually puts it 0.2 to 0.7 eV under the highest, and with nitrogen can put it further. Its conduction edge passes over up to as many empty levels that are spread over fewer than ten atoms.", "run_times": ["r²SCAN and HSE06 on the channel's crystal in our DFT code (8 atoms): 8 s on 16 vCPUs (Intel Xeon).", "melt and quench of the insulator on the channel with PET-MAD, 10 runs (288 atoms): 1,236 to 1,869 s each on 16 vCPUs (AMD EPYC).", "r²SCAN relaxation of the stack in our DFT code, 10 runs (384 atoms): 249 to 500 s each on 16 vCPUs (AMD EPYC, Intel Xeon).", "melt, quench and vibrations of the glass with PET-MAD, on its energy's gradient, 6 runs (117 atoms): 4,032 to 4,172 s each on 4 vCPUs (AMD EPYC).", "r²SCAN relaxation of the glass in our DFT code, 6 runs (117 atoms): 102 to 242 s each on 16 vCPUs (AMD EPYC, Intel Xeon).", "levels of the glass in our DFT code, once with HSE06 and twice with dielectric-dependent PBE0, 6 runs (117 atoms): 168 to 383 s each on 16 vCPUs (AMD EPYC, Intel Xeon)."]}